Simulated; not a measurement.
{"formula": "Ag3VS4", "space_group": "P-43m", "property": "spin–orbit splittings at the band edges", "method": {"name": "r²SCAN with spin–orbit coupling", "program": "dft", "known_error": "In our tests on 11 semiconductors with no atom heavier than tellurium, r²SCAN's split-off energies were typically 5% under the measured ones (in Carrier and Wei, arXiv:cond-mat/0403409), while its gaps are usually too narrow, and its spin splittings have had only one test against measurement (Sakano et al., arXiv:1205.3005)."}, "notes": ["The bands, and so the gap, were made self-consistent with spin–orbit coupling, with no atom moved.", "The remaining notes are on the crystal's structure and ground state.", "r²SCAN+rVV10 puts Cu's and Ag's filled d levels too high, so such a compound's gap is typically 0.6 to 1.1 eV too narrow, and can close."], "structure": {"cell": {"a": 5.922}, "sites": [["Ag", "3c", 0, 0.5, 0.5], ["V", "1b", 0.5, 0.5, 0.5], ["S", "4e", 0.2817, 0.2817, 0.2817]], "relaxed_in": "r²SCAN+rVV10", "starting_structure": "a calculated one, made by putting other elements into a structure from the Materials Project or the Crystallography Open Database and relaxing it with the learned potential PET-OMat"}, "values": {"r²SCAN_gap_without_the_coupling_eV": 0.89, "r²SCAN_gap_with_the_coupling_eV": 0.84, "valence_top_at": "R", "conduction_bottom_at": "Γ", "valence_split_off_energy_eV": 0.073, "valence_spin_splitting_meV": 0, "valence_spin_splitting_coefficient_α_eV_Å": "under 0.05", "conduction_spin_splitting_meV": 0}, "ground_state": {"method": "r²SCAN+rVV10", "program": "dft", "energy_above_hull_meV_per_atom": 58, "magnetic_order": "none"}, "notes_on_the_results": {"notes": ["Without the coupling, the valence edge at R is a threefold level. With it, the edge there is twofold, counting spins, and a fourfold level lies 73 meV lower, which is the split-off energy. The coupling has the reverse of its sign in p orbitals, so papers often give this energy a minus sign.", "Without the coupling, the conduction edge isn't a threefold level that lies clear of the other bands, so it gets no split-off energy.", "Spins at the valence edge: the band's two branches lie within 1 meV of each other. Near R they have no splitting that is linear in k, or one with a coefficient under 0.05 eV Å.", "Spins at the conduction edge: the band's two branches lie within 1 meV of each other. At Γ the level is fourfold, or nearly, so no one linear coefficient describes it.", "The remaining notes are on the crystal's structure and ground state.", "The crystal lies 58 meV per atom above another structure of this formula, one from our own calculations in space group Pmn2_1."]}, "run_times": {"this_property": ["r²SCAN single point, 2 runs (8 atoms): 6 s (54 k-points) and 7 s (256 k-points) on 4 vCPUs (AMD EPYC).", "r²SCAN single point with band energies, 3 runs (8 atoms, 108 k-points): from 9 s (bands at 12 k-points) to 13 s (bands at 51 k-points) on 4 vCPUs (AMD EPYC), summing to 32 s.", "r²SCAN+SOC single point with band energies (8 atoms, 5×5×5 k-mesh, with a search for the band edges over many further k-points): 15 s on 16 vCPUs (AMD EPYC).", "Together these used 7.0 vCPU-minutes."]}}